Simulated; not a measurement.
{"formula": "SrHfO3", "space_group": "R-3c", "property": "dielectric response", "method": {"name": "r²SCAN perturbation theory, at 0 K", "program": "dft"}, "notes": ["The indices and the reflectance, at normal incidence, hold well below the gap and above the vibrations, and the polarisability is by Clausius and Mossotti's relation. A single permittivity is a mean over directions, and the single index and the reflectance follow from the mean electronic permittivity. The principal indices are listed lowest first, and the birefringence is their spread.", "Tensors have x along a and y in the plane of a and b, and a Born tensor is that of the atom at its site's listed position, with a row for each direction of the field.", "The listed frequencies are harmonic, at Γ and transverse, with each degenerate set given once, and a negative one is imaginary. Stability away from Γ wasn't calculated.", "The values leave out spin–orbit coupling.", "The remaining notes are on the crystal's structure and ground state.", "The gap in r²SCAN is typically 20 to 30% too narrow, by our tests."], "values": {"static_permittivity": null, "electronic_permittivity": 4.08, "ionic_permittivity": null, "refractive_index": 2.02, "principal_refractive_indices": [2.001, 2.028, 2.028], "birefringence": 0.027, "reflectance_below_the_gap": 0.114, "electronic_polarisability_Å3_per_formula_unit": 8.28, "static_permittivity_tensor": null, "electronic_permittivity_tensor": [[4.11, 0, 0], [0, 4.11, 0], [0, 0, 4.0]], "born_charges_e": [{"site": "Sr", "mean": 2.5, "tensor": [[2.55, 0, 0], [0, 2.55, 0], [0, 0, 2.39]]}, {"site": "Hf", "mean": 5.63, "tensor": [[5.7, -0.33, 0], [0.33, 5.7, 0], [0, 0, 5.49]]}, {"site": "O", "mean": -2.71, "tensor": [[-1.96, 0, 0], [0, -3.54, -1.21], [0, -1.25, -2.63]]}], "infrared_active_frequencies_cm-1": [62, 130, 183, 199, 214, 268, 525, 549], "permittivity_that_each_adds": null, "other_optical_frequencies_cm-1": [-32, 93, 162, 219, 246, 311, 378, 418, 597, 825], "highest_polar_longitudinal_frequency_cm-1": 718}, "structure": {"cell": {"a": 5.8, "c": 14.106}, "sites": [["Sr", "6a", 0, 0, 0.25], ["Hf", "6b", 0, 0, 0], ["O", "18e", 0.4371, 0, 0.25]], "relaxed_in": "r²SCAN", "starting_structure": "a calculated one from the Open Quantum Materials Database"}, "ground_state": {"method": "r²SCAN", "program": "dft", "energy_above_hull_meV_per_atom": 0, "magnetic_order": "none"}, "notes_on_the_results": {"notes": ["The static permittivity is too unsure to count as a result. A vibration at Γ is imaginary, at 32i cm⁻¹, so in r²SCAN the crystal would distort, unless zero-point motion or heat holds it. The ions' response holds only at a minimum. Moving the atoms along the vibration at 32i cm⁻¹ would lower the space group to C2/c, or further, depending on how its components are combined. As calculated, the static permittivity would be 27.6 in the plane of a and b and 95.3 along c, with a mean of 50.2.", "The lowest optical vibration's kinetic energy is 84% O and 16% Sr, and the highest one's 100% O.", "The structure's symmetry forbids piezoelectricity."], "on_the_method": {"known_error": "In our tests against measurements, in r²SCAN, electronic permittivities under 5, in transition metals' compounds, were typically 10% off (4 crystals)."}}, "run_times": {"this_property": ["r²SCAN DFPT Γ-point phonons, permittivity and Born charges with their ground state (10 atoms, 4×4×4 k-mesh, further k-points of its own for the field's response): 14 s on 16 vCPUs (AMD EPYC)."]}}